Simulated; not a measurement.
{"formula": "PtSe2", "space_group": "P-3m1", "property": "relaxed structure and ground state", "method": {"name": "SCAN", "program": "VASP 6.6.1", "in_general": "The crystal is relaxed with density functional theory in VASP, a plane-wave PAW code, using SCAN, a meta-GGA functional, with spin. DFT starts from a learned potential's guess (PET-MAD or PET-OMat) where that lies near the starting structure, and from the starting structure too where the guess goes far. A few collinear magnetic orders are tried wherever a moment survives, and the relaxation keeps the starting symmetry unless such an order lowers it. All this is at 0 K, for perfectly ordered crystals, without zero-point energy, spin–orbit coupling, a Hubbard U or long-range dispersion forces. VASP gives the energies, forces and stresses, and our own optimiser moves the atoms and the cell, with the stress corrected for the finite cutoff."}, "values": {"volume_Å3_per_atom": 22.88, "density_g_per_cm3": 8.54, "formation_energy_eV_per_atom": -0.519, "band_gap_eV": 0.6, "least_direct_gap_eV": 0.93, "magnetic_order": "none"}, "structure": {"cell": {"a": 3.697, "c": 5.797}, "sites": [["Pt", "1a", 0, 0, 0], ["Se", "2d", "1/3", "2/3", 0.2243]], "relaxed_in": "SCAN", "starting_structure": "a measured one from the Crystallography Open Database", "before_relaxation": {"space_group": "P-3m1", "cell": {"a": 3.731, "c": 5.072}, "sites": [["Pt", "1a", 0, 0, 0], ["Se", "2d", "1/3", "2/3", 0.25]]}}, "measured": ["Measured at an unlisted temperature: a = 3.731 Å and c = 5.072 Å (Zeitschrift für Physikalische Chemie, Abteilung B: Chemie der Elementarprozesse, Aufbau der Materie 2, 349, 1929; COD 1539198). Cells that old were often given in kX units, and so may be 0.2% too short. The relaxed volume is 12.2% larger. In the measured cell, the relaxed fractional coordinates put every atom within 0.13 Å of its measured place."], "notes_on_the_results": {"notes": ["Relaxed PtSe₂: space group P-3m1, 3 atoms in the primitive cell, 22.88 Å³ per atom, 8.54 g/cm³", "Neighbours: Pt has 6 Se at 2.50 Å [PtSe₆ octahedron, angles 85 to 95°]. Se has 3 Pt at 2.50 Å. The shortest Pt–Pt distance is 3.70 Å.", "The strongest bonds, judged by their lengths, form layers, and the shortest contact between those is Se–Se at 3.84 Å.", "Formation energy: −0.519 eV per atom, from fcc Pt (space group Fm-3m, ferromagnetic in SCAN, unlike the real metal) and trigonal Se (space group P3_121).", "Magnetism: no moments survive from a start with parallel spins.", "Band gap (SCAN): 0.60 eV, indirect, from a point near k = (0.04, 0.09, 0.04) to a point near k = (0, 0.27, 0.31). The least direct gap is 0.93 eV, at a point near k = (0, 0.24, 0.27). Here k is in the reciprocal axes of the conventional cell."]}, "run_times": {"this_calculation": ["VASP, SCAN single point, 2 runs (3 atoms): 26 s (100 k-points, spin-polarised, light settings) and 44 s (384 k-points) on 4 vCPUs (Intel Xeon).", "The learned potential PET-OMat, finite-difference Hessian to precondition DFT's relaxation, 2 runs (3 atoms): 9 s each on 4 vCPUs (AMD EPYC).", "VASP, SCAN relaxation, 2 runs (3 atoms, 5 steps): 2.5 min (144 k-points) and 3.6 min (384 k-points) on 4 vCPUs (Intel Xeon).", "VASP, SCAN single point with band energies (3 atoms, 384 k-points, bands at 296 k-points): 5.1 min on 4 vCPUs (Intel Xeon).", "Together these used 50 vCPU-minutes."]}}